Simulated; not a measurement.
{"material": "perovskite SrTiO₃ with 1 Mg for Ti and 2 La for Sr in 8 formula units, in the lowest arrangement found, stress-free", "wanted": "its permittivity, soft modes and gap, as a capacitor's dielectric", "series": ["perovskite SrTiO₃ with 1 Mg for Ti in 8 formula units, made neutral, in the lowest arrangement found, stress-free: what makes it neutral changes", "perovskite SrTiO₃ with n times 1 Mg for Ti and 2 La for Sr, in the lowest arrangement found, stress-free: the share changes", "perovskite SrTiO₃ with 1 M for Ti and 2 La for Sr in 8 formula units, in the lowest arrangement found, stress-free: M changes", "perovskite ATiO₃ with 1 Mg for Ti and 2 La for A in 8 formula units, in the lowest arrangement found, stress-free: A changes", "perovskite SrMO₃ with 1 Mg for M and 2 La for Sr in 8 formula units, in the lowest arrangement found, stress-free: M changes"], "method": "Plane-wave PAW DFT in VASP 6.6.1 (a patched build, r10), at 0 K and without spin, in a neutral periodic cell, Sr₆La₂Ti₇MgO₂₄. It has a cutoff of 600 eV, mostly the GW potentials, a correction for Pulay stress, and 8 k-points, moved a quarter of a step off Γ. The learned potential PET-MAD relaxed all 3 distinct arrangements of the added and missing atoms. It then searched for distortions from 40 shaken starts, and PBEsol relaxed its lowest 3 minima and went on from the lowest. As the cell repeats, its added La and Mg atoms form endless rows of sites under 4 Å apart. Each functional relaxed the atoms and the lattice itself, and went on downhill wherever a vibration at Γ was unstable, alone or with a strain, whose stiffness was taken from the learned potential. So only distortions with this cell's period were tried. Force constants are by central differences: along all 117 directions in PBEsol, and along the soft and polar ones (31 in r²SCAN+rVV10 and 36 in the LDA) in the others, with PBEsol's between the rest. Optical permittivities and Born charges are by perturbation theory, which VASP doesn't have for meta-GGAs. So each permittivity that is labelled r²SCAN+rVV10 has that functional's structure and forces, but PBEsol's optical part and Born charges on that structure. For fields of 1 MV/cm, the atoms are relaxed at fixed strain under the field's forces on their zero-field Born charges, with the symmetry that the field leaves. Gaps are on a finer mesh through Γ. A hybrid's is for the r²SCAN+rVV10 structure, as PBEsol's gap there plus the hybrid's change from it on a coarse mesh. The dielectric-dependent hybrid is PBE0 with its share of exact exchange set to 1 over PBEsol's mean optical permittivity there.", "definitions": "Permittivities are relative and at fixed strain, for one domain with classical ions at 0 K, and have no part from moving walls, hopping defects or carriers. a, b and c are the conventional axes of the ideal perovskite structure, as this cell deforms them. Where it shears them, values along a, b and c are along the three perpendicular directions that lie nearest to them. A mean is a third of the trace. A numerical range is for every force constant being 0.1 eV/Å² stiffer or softer, and a permittivity is given as over a value where a direction that carries a dipole is too flat to resolve. The permittivity between two fields is the change in electric displacement over the change in field, each applied to the relaxed cell. An axis's soft mode is the lowest transverse vibration that gives at least a tenth of the ions' permittivity along it, or else the one that gives most. Where several give about a tenth, a slight change in the forces can change which that is. A negative frequency is an imaginary one. A polar distortion is one that allows a polarisation which the ions on their ideal sites wouldn't, and may be only a dopant's off-centring. Shifts are from the nearest ideal sites, less the anions' mean shift. Their polarisation has no part from the electrons, and includes that of the atoms that move around a dopant or vacancy, which isn't ferroelectricity. Space groups hold within 0.012 Å, and coordinations are Hoppe's effective ones. A cell's framework is the bonds of the cations on Ti's sites, up to 1.3 times each one's mean length. The cell counts as its phase while it keeps most of the ideal framework's bonds, gains few others, and keeps roughly its shape, so it may be tilted, distorted, or rebuilt around a dopant.", "known_errors": ["Against measurements, where the first method is judged by marks that were set beforehand. In these checks alone, a cell with any polar distortion counts as having a 1/ε of 0, since none of the measured crystals is ferroelectric.", "1/ε of titanates and KTaO₃ at room temperature, in r²SCAN+rVV10, PBEsol and the LDA: 5 values are off by a mean 46%, 61% and 32%, or with signs −43%, −61% and −12% (mark 20%). That misses. Scored again afterwards, with each polar cell's own permittivity: 5 values are off by a mean 36%, 42% and 32%, or with signs −33%, −41% and −12%.", "1/ε of rutile, titanates and BaZrO₃ under 50 K, in r²SCAN+rVV10, PBEsol and the LDA: 6 values are off by a mean 32%, 49% and 31%, or with signs −27%, −49% and −2.7% (mark 20%). That misses.", "1/ε between undoped oxides or their axes, in r²SCAN+rVV10, PBEsol and the LDA: 20 changes are off by 23%, 24% and 26% of their mean size (mark 50%); the sign is right in 20, 20 and 20 of 20 (mark 80%). That passes. Scored again afterwards, with each polar cell's own permittivity: 20 changes are off by 24%, 26% and 26% of their mean size; the sign is right in 20, 19 and 20 of 20.", "1/ε with doping or alloying, in rutile, perovskites and MgO, where Al in rutile has only a sign, in r²SCAN+rVV10, PBEsol and the LDA: 7 changes are off by 132%, 122% and 136% of their mean size (mark 50%); the sign is right in 8, 5 and 7 of 10 (mark 80%). That misses. Scored again afterwards, with each polar cell's own permittivity: 7 changes are off by 62%, 72% and 63% of their mean size; the sign is right in 8, 6 and 7 of 10.", "Whether a crystal, alloy or strained film is ferroelectric when cold, in r²SCAN+rVV10, PBEsol and the LDA: it's right in 17, 15 and 17 of 19 (mark 80%). That passes.", "SrTiO₃'s permittivity between ±1 MV/cm at room temperature, from a fit that is probably extrapolated, and which of two directions in rutile a field lowers more, in r²SCAN+rVV10, PBEsol and the LDA: 1 value is off by 39%, 54% and 17%, or with signs 39%, 54% and 17% (mark 30%); the sign is right in 1, 1 and 1 of 1 (mark 100%). That misses.", "Undoped oxides' soft modes at room temperature, in r²SCAN+rVV10, PBEsol and the LDA: 11 values are off by a mean 17%, 27% and 15%, or with signs −14%, −27% and −9% (mark 15%). That misses.", "Undoped oxides' lattice constants at room temperature, in r²SCAN+rVV10, PBEsol and the LDA: 12 values are off by a mean 0.2%, 0.3% and 1.2%, or with signs −0.2%, −0.3% and −1.2% (mark 0.5%). That passes.", "Undoped oxides' optical permittivity, which for the first method is PBEsol's on its structure, in r²SCAN+rVV10, PBEsol and the LDA: 7 values are off by a mean 15%, 16% and 15%, or with signs 15%, 16% and 15% (mark 10%). That misses.", "Undoped oxides' gaps, mostly optical ones, in HSE06, the dielectric-dependent hybrid, r²SCAN+rVV10, PBEsol and the LDA: 18 values are off by a mean 8%, 6%, 29%, 42% and 40%, or with signs −2.6%, 3.0%, −29%, −42% and −40% (mark 10%); 11 changes are off by 38%, 20%, 38%, 48% and 43% of their mean size (mark 50%); the sign is right in 10, 11, 10, 9 and 10 of 11 (mark 80%). That passes.", "Undoped SrTiO₃ is slightly ferroelectric here in r²SCAN+rVV10 and PBEsol, but not in the LDA, so a change that undoes this can raise its permittivity. The real crystal isn't polar even when cold, because of its ions' quantum motion, which is left out here.", "A ferroelectric cell's permittivity is that of one frozen domain. So a dopant or strain that makes it more polar can lower it here, and yet raise it at room temperature, by bringing the Curie point nearer. No such permittivity has a check against measurements.", "A finer k-mesh moved a soft mode's force constant by up to 0.1 eV/Å² in rutile, anatase and SrTiO₃, which is about 3% of a permittivity of 100, and 30% of one of 1,000. Equivalent axes can differ by as much. Four cases were repeated whole on finer meshes, which moved their gaps by under 1%.", "In the first 63 repeats in Quantum ESPRESSO, with other potentials, PBEsol's 1/ε differed by a median 3%. Soft crystals differed more: KTaO₃'s permittivity was about 330 here and 2,500 there, and BaO's 109 and 75.", "A doped cell is one arrangement, and not an average over them. So the arrangement, and the cell's shape, can decide the sign of a change, and of a trend with the share.", "The learned potential slightly favours polar forms. Of the first 135 cells that were searched again from another seed, two ended lower, by 1 and 4 meV per formula unit. "], "doubts": ["Some of these results are doubtful; see the notes after them."], "static_permittivity_along_a_b_c": {"r²SCAN+rVV10": [156, 147, 255], "PBEsol": [124, 112, 171], "LDA": [161, 149, 224]}, "mean_static_permittivity": {"r²SCAN+rVV10": 186, "PBEsol": 136, "LDA": 178}, "principal_static_permittivities": {"r²SCAN+rVV10": [109, 191, 258], "PBEsol": [97.3, 132, 177], "LDA": [122, 187, 224]}, "optical_permittivity_along_a_b_c": {"PBEsol on the r²SCAN+rVV10 structure": [5.85, 5.88, 5.89], "PBEsol": [5.78, 5.79, 5.84], "LDA": [5.89, 5.97, 5.93]}, "along c (the most polarisable axis in PBEsol)": {"static_permittivity's_numerical_range": {"r²SCAN+rVV10": [225, 301], "PBEsol": [156, 195], "LDA": [201, 259]}, "permittivity_between_fields_of_±1_MV_per_cm": {"r²SCAN+rVV10": 159, "PBEsol": 189, "LDA": 136}, "polarisation_gained_in_each_field_uC_per_cm2": {"r²SCAN+rVV10": [10.06, 17.87], "PBEsol": [9.3, 24.06], "LDA": [10.92, 13.05]}, "energy_stored_in_each_field_J_per_cm3": {"r²SCAN+rVV10": [4.11, 5.72], "PBEsol": [4.07, 8.8], "LDA": [4.49, 5.41]}}, "soft_mode_along_a_b_c_per_cm": {"r²SCAN+rVV10": [44, 44, 78], "PBEsol": [96, 43, 96], "LDA": [101, 35, 81]}, "its_share_of_the_ions'_permittivity": {"r²SCAN+rVV10": [0.16, 0.17, 0.76], "PBEsol": [0.11, 0.12, 0.41], "LDA": [0.13, 0.12, 0.55]}, "the_cell's_lowest_and_highest_optical_vibration_per_cm": {"PBEsol": [43, 798]}, "gap_eV": {"r²SCAN+rVV10": 2.51, "PBEsol": 2.21, "LDA": 2.1, "HSE06": 3.64, "dielectric-dependent hybrid": 3.66}, "dielectric-dependent_hybrid's_share_of_exact_exchange": 0.17, "space_group": {"r²SCAN+rVV10": "P1, with a polar distortion", "PBEsol": "P1, with a polar distortion", "LDA": "P1, with a polar distortion"}, "a_b_c_A": {"r²SCAN+rVV10": [3.905, 3.918, 3.889], "PBEsol": [3.89, 3.911, 3.895], "LDA": [3.853, 3.887, 3.842]}, "angles_deg": {"r²SCAN+rVV10": [89.9, 90.0, 89.7], "PBEsol": [89.8, 90.1, 89.9], "LDA": [89.9, 90.0, 89.7]}, "volume_per_formula_unit_A3": {"r²SCAN+rVV10": 59.49, "PBEsol": 59.26, "LDA": 57.52}, "mean_polar_shift_of_Ti_along_a_b_c_A": {"r²SCAN+rVV10": [-0.03, -0.036, 0.023], "PBEsol": [-0.04, -0.05, 0.034], "LDA": [-0.021, -0.023, 0.01]}, "polarisation_of_the_ions'_shifts_by_formal_charges_uC_per_cm2": {"r²SCAN+rVV10": 8.0, "PBEsol": 11.4, "LDA": 5.4}, "mean_angle_at_the_anions_that_join_octahedra_deg": {"r²SCAN+rVV10": 167.6, "PBEsol": 165.6, "LDA": 166.4}, "what_explains_them_in_r²SCAN+rVV10": {"by_element": {"Sr": {"mean_bond_A": 2.729, "shortest_bond_A": 2.529, "coordination": 10.8, "largest_shift_A": 0.09, "mean_PBEsol_born_charge_along_a_b_c_e": [2.61, 2.64, 2.52]}, "La": {"mean_bond_A": 2.653, "shortest_bond_A": 2.408, "coordination": 10.5, "largest_shift_A": 0.14, "mean_PBEsol_born_charge_along_a_b_c_e": [4.05, 4.17, 4.32]}, "Ti": {"mean_bond_A": 1.948, "shortest_bond_A": 1.863, "coordination": 5.9, "largest_shift_A": 0.07, "mean_PBEsol_born_charge_along_a_b_c_e": [6.53, 6.55, 6.59]}, "Mg": {"mean_bond_A": 2.029, "shortest_bond_A": 2.022, "coordination": 6.0, "largest_shift_A": 0.03, "mean_PBEsol_born_charge_along_a_b_c_e": [2.59, 2.6, 2.57]}, "O": {"largest_shift_A": 0.34, "mean_PBEsol_born_charge_along_a_b_c_e": [-3.0, -3.03, -3.02]}}, "framework's_bonds": {"ideal": 48, "lost": 0, "new": 0}, "valence_edge": {"over_the_mean_potential_at_the_oxygen_cores_eV": 122.1, "elements'_shares": {"O": 0.96}}, "conduction_edge": {"over_the_mean_potential_at_the_oxygen_cores_eV": 124.6, "elements'_shares": {"Ti": 0.93}}}, "changes": {"from": "perovskite SrTiO₃, stress-free", "1000 over the mean static permittivity": {"r²SCAN+rVV10": 3.9, "PBEsol": 4.3, "LDA": 4.1, "methods_agree_on_the_sign": "yes"}, "the permittivity between fields of ±1 MV/cm along the most polarisable axis": {"r²SCAN+rVV10": -80.0, "PBEsol": -78.0, "LDA": -59.0, "methods_agree_on_the_sign": "yes"}, "the gap, in eV": {"r²SCAN+rVV10": 0.13, "PBEsol": 0.09, "LDA": 0.12, "HSE06": 0.15, "dielectric-dependent hybrid": 0.24, "methods_agree_on_the_sign": "yes"}}, "r²SCAN+rVV10_structure": {"cell_A": [[7.809, 0.02, -0.003], [0.021, 7.836, 0.004], [-0.002, 0.004, 7.777]], "fractional_positions": {"Sr": "0.9943 0.9994 0.9960; 0.9939 0.0054 0.5065; 0.5054 0.0029 0.9959; 0.5040 0.0065 0.5062; 0.5021 0.4930 0.9954; 0.5045 0.4954 0.5056", "La": "0.9926 0.4904 0.9960; 0.9904 0.4916 0.5083", "Ti": "0.2494 0.2430 0.2523; 0.2529 0.2451 0.7517; 0.2462 0.7447 0.2509; 0.2494 0.7491 0.7545; 0.7456 0.2450 0.2512; 0.7436 0.7488 0.2520; 0.7453 0.7531 0.7514", "Mg": "0.7489 0.2488 0.7505", "O": "0.2221 0.2355 0.0012; 0.0031 0.2664 0.2733; 0.2431 0.0021 0.2707; 0.2679 0.2764 0.4968; 0.0084 0.2615 0.7257; 0.2476 0.9992 0.7281; 0.2783 0.7718 0.9989; 0.0027 0.7400 0.2162; 0.2534 0.5031 0.2239; 0.2178 0.7246 0.4980; 0.0036 0.7452 0.7800; 0.2450 0.5035 0.7727; 0.7785 0.2707 0.0082; 0.4989 0.2460 0.2269; 0.7584 0.9992 0.2358; 0.7344 0.2424 0.4908; 0.4907 0.2513 0.7696; 0.7517 0.9908 0.7612; 0.7266 0.7330 0.0013; 0.5016 0.7563 0.2784; 0.7523 0.5036 0.2648; 0.7847 0.7583 0.4970; 0.4990 0.7479 0.7212; 0.7615 0.5085 0.7349"}}, "notes_on_the_results": {"doubts": ["The functionals differ more than twofold on the polarisation of its ions' shifts, so their static permittivities are for different states.", "In r²SCAN+rVV10 and PBEsol a field of 1 MV/cm seems to switch the cell to another polarisation or form, which may even lie slightly lower, so the permittivity between the fields includes that jump, and may not be reversible.", "In r²SCAN+rVV10, PBEsol and the LDA the cell is polar, so its permittivity may be a frozen ferroelectric's, and far from that at room temperature."]}, "run_times": ["a search with the learned potential PET-MAD (40 atoms): 279 s on 16 vCPUs (Intel Xeon).", "PBEsol relaxation in VASP, 4 runs (40 atoms): 258 to 485 s each on 32 vCPUs (AMD EPYC, Intel Xeon).", "PBEsol forces on displaced atoms in VASP, 13 runs (40 atoms): 1,119 to 2,263 s each on 32 vCPUs (AMD EPYC, Intel Xeon).", "r²SCAN+rVV10 relaxation in VASP, 6 runs (40 atoms): 595 to 1,939 s each on 32 vCPUs (AMD EPYC, Intel Xeon).", "PBEsol permittivity and Born charges by perturbation theory in VASP, 2 runs (40 atoms): 2,597 to 3,313 s each on 32 vCPUs (AMD EPYC).", "r²SCAN+rVV10 forces on displaced atoms in VASP, 12 runs (40 atoms): 735 to 2,230 s each on 32 vCPUs (AMD EPYC, Intel Xeon).", "r²SCAN+rVV10 relaxation under constant forces in VASP, 5 runs (40 atoms): 822 to 1,906 s each on 32 vCPUs (AMD EPYC).", "r²SCAN+rVV10 levels on a fine mesh in VASP (40 atoms): 792 s on 32 vCPUs (Intel Xeon).", "PBEsol relaxation under constant forces in VASP, 2 runs (40 atoms): 616 to 929 s each on 32 vCPUs (AMD EPYC, Intel Xeon).", "PBEsol levels on a fine mesh in VASP, 2 runs (40 atoms): 350 to 511 s each on 32 vCPUs (Intel Xeon).", "LDA relaxation in VASP, 2 runs (40 atoms): 1,228 to 1,268 s each on 32 vCPUs (AMD EPYC).", "LDA forces on displaced atoms in VASP, 9 runs (40 atoms): 180 to 1,473 s each on 32 vCPUs (AMD EPYC, Intel Xeon).", "LDA permittivity and Born charges by perturbation theory in VASP (40 atoms): 1,436 s on 32 vCPUs (Intel Xeon).", "LDA relaxation under constant forces in VASP, 2 runs (40 atoms): 544 to 627 s each on 32 vCPUs (AMD EPYC).", "LDA levels on a fine mesh in VASP (40 atoms): 748 s on 32 vCPUs (AMD EPYC).", "HSE06 single point in VASP (40 atoms): 961 s on 32 vCPUs (Intel Xeon).", "dielectric-dependent hybrid single point in VASP (40 atoms): 985 s on 32 vCPUs (AMD EPYC)."]}